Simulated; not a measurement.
{"what": "The least recoil energy that knocks P off a surface, as in sputtering and in the ion step of plasma atomic layer etching", "surface": "bare InP(110)", "kick": "It's given to the P atom, 25° from the outward normal, towards one azimuth that was drawn at random from those with no atom straight ahead.", "series": "Other records change the material, its ending, the modifier, its coverage, the kicked atoms or the angle.", "method": "Born–Oppenheimer molecular dynamics in plane-wave PAW DFT, with r²SCAN in VASP, a cutoff of 400 eV and no dipole correction. It has a shifted 2×2 mesh, Gaussian smearing of 0.08 eV, whose free energy it follows, and the PAW files In_d and P.", "search": "The kicked atoms are given one common velocity, and the rest start still, at 0 K. Velocity Verlet moves them on VASP's forces, with no thermostat and a time step that keeps each move under about 0.1 Å. As bonds stretch, the electrons are solved again from spin-polarised starts, and a lower state is taken. A trial near the threshold then goes back to about where that state became the lower. The energy that it still gains is added to the outward motion of the kicked atoms and their ligands. A trial ends once the leading atom has turned back, or has come clear, with whatever it carries, by 2.5 Å more than the covalent radii's sum and at least 4 Å, or by 0.8 Å less once it's over the whole slab and pulled by under 0.2 eV/Å. One that does neither in 1.6 ps or 700 steps, or that nears the slab's next image, counts as not leaving. One that is clear counts as leaving if it has energy to spare. That is its kinetic energy along the normal, less the binding that remains and the numerical drift of the total energy, of which a hot molecule, or one with atoms that weren't kicked, is charged only its rise's share. The binding comes from the slab and the fragment calculated apart, each neutral and as it stands. Kicks are tried until one that takes it off and one that doesn't lie within 6%. That assumes that a stronger kick never does less, which can fail where the atom runs into others or can take them with it. Where that seemed likely, a weaker kick was tried too.", "limits": "This is one site and one direction, and counts only the first flight. What leaves is taken to be neutral, and the electrons stay in their lowest state that was found. Their total spin is free to change, which a real flight may be too quick for, and would then cost more. There are no vibrations, which would spread the threshold, and no spin–orbit coupling, which would lower it for a heavy open-shell atom. It isn't the ion energy at which sputtering begins, since an ion passes on only part of its energy, and that has to be turned outwards.", "check_against_measurements": "Three thresholds in r²SCAN were checked against electron-beam damage. A threshold's largest part is the energy to free an atom, which was checked by 24 elements' cohesive energies, without zero-point or spin–orbit terms. In r²SCAN those are a mean of 0.36 eV (6%) off, and the differences between elements 0.51 eV (25%), of which 94% have the right sign. The three thresholds meet the marks that were set beforehand, and those differences miss theirs, of 20%. Neither check has a surface of this sort, so it's unchecked.", "slab": "In₃₀P₃₀, over 147 Å². The slab was cut from the bulk crystal, with 5 atomic layers and a bare, relaxed back. The lowest 2 are held. Its lattice is r²SCAN+rVV10's, from our DFT code. Its free atoms were relaxed in r²SCAN in VASP, to a largest force of 0.03 eV/Å.", "threshold_in_r²SCAN": {"eV": 7.09, "between_eV": [6.899, 7.278], "found": "as the middle of those two kicks, to within 2.7%", "the_P_leaves_just_above_it_as": "P", "ratio_to_the_frozen_removal_energy": 1.31}, "the_kicked_atoms": {"about": "In r²SCAN, before the kick. Bonds are judged by distance, up to 1.25 times the covalent radii's sum, but none is counted between a compound's cations, and only one for an H on a non-metal. Bader's charges scatter by about 0.1 e between like atoms.", "kicked_mass_Da": 31.0, "depth_of_the_P_under_the_highest_atom_Å": 0.01, "bonds_to_the_rest_Å": {"P–In": [2.51, 2.51, 2.57]}, "Bader_charges_e": {"the_kicked_P": -0.8, "mean_of_the_atoms_that_hold_it": {"In": 0.86}}, "the_slab's_gap_on_these_k_points_eV": 1.9}, "frozen_removal_energy": {"about": "The energy to take the kicked atoms far away with every atom frozen, theirs and the slab's, as single points on the r²SCAN structure. The slab and the free atoms are each neutral, and each the lowest that a few starting spins led to. The other methods start from r²SCAN's electronic states, and only rVV10 has long-range dispersion. Nothing relaxes, so it's more than a desorption energy.", "eV": {"r²SCAN": 5.42, "r²SCAN+rVV10": 5.57, "PBEsol": 5.66, "RPBE": 4.83, "HSE06": 5.44}, "the_methods": "agree that it costs energy", "spread_eV": 0.83, "spread_%_of_r²SCAN's": 15.4, "moments_in_r²SCAN_μB": {"free P": 3, "the slab that is left": 1.0}}, "trials_in_r²SCAN": [{"kick_eV": 6.899, "outcome": "the P turned back", "after_fs": 257, "steps_calculated": 93, "highest_rise_Å": 3.31, "gained_by_changes_of_spin_state_eV": 0.03, "drift_of_the_total_energy_%_of_the_kick": -0.5}, {"kick_eV": 7.278, "outcome": "P leaves", "after_fs": 146, "steps_calculated": 70, "highest_rise_Å": 3.9, "kinetic_energy_along_the_normal_eV": 0.13, "binding_that_remains_eV": 0.11, "spare_eV": 0.03, "gained_by_changes_of_spin_state_eV": 0.04, "drift_of_the_total_energy_%_of_the_kick": -0.1}, {"kick_eV": 7.678, "outcome": "P leaves", "after_fs": 121, "steps_calculated": 65, "highest_rise_Å": 4.01, "kinetic_energy_along_the_normal_eV": 0.5, "binding_that_remains_eV": 0.1, "spare_eV": 0.4, "gained_by_changes_of_spin_state_eV": 0.04, "drift_of_the_total_energy_%_of_the_kick": 0.0}, {"kick_eV": 8.7, "outcome": "P leaves", "after_fs": 93, "steps_calculated": 55, "highest_rise_Å": 4.02, "kinetic_energy_along_the_normal_eV": 1.46, "binding_that_remains_eV": 0.09, "spare_eV": 1.36, "gained_by_changes_of_spin_state_eV": 0.11, "drift_of_the_total_energy_%_of_the_kick": 0.0}], "the_slowest_flight_that_left": {"about": "In r²SCAN, after the kick of 7.278 eV. The rise, the kinetic energy and the pull are along the normal, for the centre of mass of the kicked atoms with any ligands that hung on them, less any that have broken away. Their moment is that within the PAW spheres, which hold only part of it.", "columns": ["fs", "rise_Å", "kinetic_energy_eV", "the_cell's_potential_energy_eV", "pull_back_eV_per_Å", "moment_μB"], "rows": [[9.49, 0.57, 5.31, 0.85, 1.97, 0.0], [18.42, 1.05, 4.15, 2.14, 2.73, 0.0], [28.58, 1.53, 2.91, 3.32, 2.4, 0.2], [42.19, 2.05, 1.93, 4.05, 1.63, 0.8], [57.36, 2.52, 1.22, 4.46, 1.37, 0.9], [79.19, 3.03, 0.62, 4.75, 0.98, 1.04], [109.46, 3.51, 0.26, 5.05, 0.51, 1.16]], "hardest_pull_eV_per_Å": 2.9, "at_a_rise_of_Å": 1.21, "as_P_comes_clear": {"angle_from_the_normal_deg": 71, "kinetic_energy_of_its_sideways_motion_eV": 1.14, "kinetic_energy_of_the_slab_eV": 0.63, "largest_move_of_an_atom_of_the_slab_Å": 0.83}}, "least_energy_of_a_particle_that_could_give_the_kick": {"about": "By the kinematics of one elastic head-on collision, from the r²SCAN threshold. They hold only for one direct hit from behind the atom, as by an electron that has crossed a thin foil, and aren't thresholds for a plasma's ions.", "an_ion_eV": {"He": 17.5, "Ne": 7.42, "Ar": 7.2, "Kr": 8.99, "Xe": 11.5}, "an_electron_keV": 91.8}, "tests_of_the_method": {"The frozen removal energy in r²SCAN on a Γ-centred 3×3 mesh": {"eV": 5.38, "difference_eV": -0.03, "difference_%": -0.6}, "The whole search in PBEsol, on the slab relaxed in it at the same lattice": {"eV": 7.47, "difference_eV": 0.38, "difference_%": 5.3, "between_eV": [7.266, 7.666], "note": "The kicks that were tried don't resolve this difference."}, "The whole search in RPBE, on the slab relaxed in it at the same lattice": {"eV": 6.45, "difference_eV": -0.64, "difference_%": -9.0, "between_eV": [6.398, 6.75]}}, "structure": {"about": "In Å, with atoms counted from 0.", "cell": [[12.486, 0.0, 0.0], [0.0, 11.772, 0.0], [0.0, 0.0, 22.8]], "symbols": ["In", "In", "In", "In", "In", "In", "P", "P", "P", "P", "P", "P", "In", "In", "In", "In", "In", "In", "P", "P", "P", "P", "P", "P", "In", "In", "In", "In", "In", "In", "P", "P", "P", "P", "P", "P", "In", "In", "In", "In", "In", "In", "P", "P", "P", "P", "P", "P", "In", "In", "In", "In", "In", "In", "P", "P", "P", "P", "P", "P"], "positions": [[8.323, 0.413, 2.651], [8.323, 6.301, 2.651], [0.0, 0.414, 2.65], [0.0, 6.3, 2.651], [4.163, 0.413, 2.651], [4.162, 6.301, 2.651], [10.404, 1.655, 2.0], [10.405, 7.544, 2.002], [2.082, 1.655, 2.0], [2.081, 7.544, 2.002], [6.243, 1.657, 2.001], [6.243, 7.545, 2.001], [10.403, 2.927, 4.23], [10.406, 8.813, 4.234], [2.083, 2.927, 4.23], [2.08, 8.813, 4.234], [6.243, 2.928, 4.231], [6.243, 8.815, 4.232], [0.0, 4.403, 4.308], [0.0, 10.294, 4.313], [4.162, 4.407, 4.311], [4.161, 10.292, 4.313], [8.323, 4.407, 4.311], [8.325, 10.292, 4.313], [12.485, 5.885, 6.405], [12.485, 0.002, 6.406], [4.166, 5.892, 6.399], [4.167, 0.007, 6.398], [8.318, 5.895, 6.397], [8.319, 0.008, 6.398], [2.08, 7.389, 6.396], [2.081, 1.505, 6.395], [6.241, 7.401, 6.399], [6.241, 1.516, 6.399], [10.405, 7.39, 6.395], [10.405, 1.508, 6.397], [2.077, 8.803, 8.56], [2.077, 2.917, 8.558], [6.24, 8.82, 8.566], [6.238, 2.934, 8.568], [10.4, 8.803, 8.561], [10.397, 2.921, 8.564], [4.154, 10.292, 8.484], [4.154, 4.407, 8.485], [8.324, 10.293, 8.483], [8.32, 4.41, 8.484], [12.483, 10.288, 8.491], [12.481, 4.402, 8.489], [4.148, 0.409, 10.158], [4.148, 6.297, 10.158], [8.318, 0.408, 10.157], [8.317, 6.297, 10.159], [12.481, 0.404, 10.164], [12.482, 6.288, 10.164], [6.234, 1.648, 10.795], [6.233, 7.539, 10.796], [10.4, 1.653, 10.799], [10.401, 7.539, 10.799], [2.071, 1.656, 10.801], [2.07, 7.542, 10.802]], "held_atoms": [0, 1, 2, 3, 4, 5, 6, 7, 8, 9, 10, 11, 12, 13, 14, 15, 16, 17, 18, 19, 20, 21, 22, 23], "kicked_atoms": [54], "direction_of_the_kick": [0.324, -0.271, 0.906], "moves_of_over_0.2_Å_by_the_end_of_the_trial_at_7.278_eV": {"In 39": [-0.06, -0.26, 0.11], "P 44": [-0.04, 0.18, 0.21], "In 48": [0.38, 0.29, 0.04], "In 50": [-0.24, -0.11, 0.79], "P 54": [2.33, -3.2, 3.9]}}, "run_times": ["r²SCAN relaxation in VASP (60 atoms): 1,058 s on 32 vCPUs (AMD EPYC).", "single point in VASP (r²SCAN), 7 runs (59 to 60 atoms): 239 to 1,260 s each on 32 vCPUs (AMD EPYC, Intel Xeon).", "single points of a free atom or molecule in VASP, in several spin states (r²SCAN) (1 atoms): 25 s on 16 vCPUs (AMD EPYC).", "a leg of a r²SCAN trajectory in VASP, 16 runs (60 atoms): 1,532 to 12,394 s each on 32 vCPUs (AMD EPYC, Intel Xeon).", "PBEsol relaxation in VASP (60 atoms): 845 s on 32 vCPUs (AMD EPYC).", "a leg of a PBEsol trajectory in VASP, 13 runs (60 atoms): 354 to 5,436 s each on 32 vCPUs (AMD EPYC, Intel Xeon).", "single point in VASP (PBEsol), 3 runs (59 atoms): 477 to 567 s each on 32 vCPUs (AMD EPYC, Intel Xeon).", "single points of a free atom or molecule in VASP, in several spin states (PBEsol) (1 atoms): 10 s on 16 vCPUs (Intel Xeon).", "RPBE relaxation in VASP (60 atoms): 510 s on 32 vCPUs (AMD EPYC).", "a leg of a RPBE trajectory in VASP, 7 runs (60 atoms): 2,093 to 4,774 s each on 32 vCPUs (AMD EPYC, Intel Xeon).", "single point in VASP (RPBE), 3 runs (59 atoms): 549 to 573 s each on 32 vCPUs (AMD EPYC).", "single points of a free atom or molecule in VASP, in several spin states (RPBE) (1 atoms): 13 s on 16 vCPUs (AMD EPYC).", "single points in VASP (r²SCAN, r²SCAN+rVV10, PBEsol, RPBE), 2 runs (59 to 60 atoms): 511 to 912 s each on 32 vCPUs (AMD EPYC).", "single points of a free atom or molecule in VASP, in several spin states (r²SCAN, r²SCAN+rVV10, PBEsol, RPBE) (1 atoms): 45 s on 16 vCPUs (AMD EPYC).", "r²SCAN single point in VASP, with Bader's charges by critic2 (60 atoms): 205 s on 32 vCPUs (AMD EPYC).", "single points in VASP (r²SCAN, HSE06), 2 runs (59 to 60 atoms): 2,162 to 7,018 s each on 32 vCPUs (Intel Xeon).", "single points of a free atom or molecule in VASP, in several spin states (r²SCAN, HSE06) (1 atoms): 38 s on 16 vCPUs (AMD EPYC)."]}